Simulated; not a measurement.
{"formula": "Zn3CrN4", "space_group": "Pmn2_1", "property": "orbital make-up of the electronic states", "method": {"name": "r²SCAN, with Löwdin's projections of the states", "program": "our DFT code", "known_error": "In our tests on 61 crystals, our DFT code and VASP agreed within 0.05 eV on a centre and 1 point on a share nine times in ten, but another choice of orbitals often changes a share by 10 to 60% of itself, and typically moves a centre by 0.1 eV, or by 0.3 for an early metal's d and 0.7 for a metal's p."}, "notes": ["Our DFT code projects the states on free atoms' orbitals, made orthogonal by Löwdin's method, and our own script averages over energy, so counts and shares are approximate.", "A shell's centre is the mean energy of the middle 80% of its filled states, over all its element's atoms, and its marks are the means around their 10% and 90% points. Its count includes its share of the bonds, so a formally empty shell has one too.", "What a shell has below the lowest energy that is counted, as in the 2s bands of N, O and F, is left out, so its count can be short.", "In our tests against measurement (in arXiv:1505.05245 and arXiv:2007.11150), r²SCAN put the d states of Zn and Cd 1.6 to 3.2 eV too high.", "Energies are from the valence-band top, and states are counted down to −12 eV, or −17 for Zn 3d. A shell may have gaps between its marks, so its centre is a mean and needn't be a level. Weight in a distant band can pull a mark far out, and the centre too.", "The shares of the highest filled and the lowest empty state are means over any states that are degenerate with them. Those within 0.3 eV can differ, since a flatter band nearby can outweigh that state.", "The rest of the states lies in shells that aren't named, such as most elements' outer s, or in no orbital, as between the atoms. Most metals' empty p shells aren't projected on, so their neighbours' counts and shares take in part of that weight.", "The remaining notes are on the crystal's structure and ground state.", "The gap in r²SCAN is typically 20 to 30% too narrow, by our tests."], "structure": {"cell": {"a": 6.318, "b": 5.481, "c": 5.21}, "sites": [["Zn", "2a", 0, 0.1594, 0], ["Zn", "4b", 0.248, 0.3296, 0.4973], ["Cr", "2a", 0, 0.8273, 0.5013], ["N", "2a", 0, 0.1265, 0.6131], ["N", "2a", 0, 0.8252, 0.1707], ["N", "4b", 0.2284, 0.6779, 0.6124]], "relaxed_in": "r²SCAN", "starting_structure": "a calculated one from the Alexandria database"}, "values": {"filled_shells": {"Zn 3d": {"electrons_per_atom": 9.9, "centre_eV": -5.85, "lower_mark_eV": -6.5, "upper_mark_eV": -4.0}, "Cr 3d": {"electrons_per_atom": 4.2, "centre_eV": -3.68, "lower_mark_eV": -6.1, "upper_mark_eV": -1.8}, "N 2p": {"electrons_per_atom": 4.4, "centre_eV": -3.15, "lower_mark_eV": -6.3, "upper_mark_eV": -0.8}}, "shares_within_0.3_eV_of_the_valence_band_top_percent": {"N 2p": 83, "Zn 3d": 11, "Cr 3d": 2, "the rest": 4}, "shares_within_0.3_eV_of_the_conduction_band_bottom_percent": {"Cr 3d": 57, "N 2p": 26, "Zn 3d": 1, "the rest": 15}, "shares_of_the_highest_filled_state_percent": {"N 2p": 85, "Zn 3d": 11, "Cr 3d": 2, "the rest": 3}, "shares_of_the_lowest_empty_state_percent": {"Cr 3d": 61, "N 2p": 20, "Zn 3d": 1, "the rest": 17}}, "ground_state": {"method": "r²SCAN", "program": "our DFT code", "energy_above_hull_meV_per_atom": 0, "magnetic_order": "none"}, "run_times": {"this_property": ["Our DFT code, r²SCAN single point with density of states (16 atoms, 100 k-points, 990-point k-mesh for the density of states): 34 s on 16 vCPUs (AMD EPYC)."]}}